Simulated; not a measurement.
{"formula": "Nb4VO12", "space_group": "P1", "property": "infrared spectrum", "method": {"name": "r²SCAN+U (U = 1 eV on V), from the harmonic vibrations at Γ and the Born charges, with those charges from Berry phases, and with the electronic permittivity in HSE06", "program": "dft", "known_error": "In our tests of r²SCAN on 200 measured infrared and Raman lines of 41 crystals, half of the frequencies were within 1.6% and nine in ten within 7%, soft ones worst, but no intensity was compared with a measurement; none of those tests was on a magnet."}, "notes": ["In our tests HSE06's electronic permittivity was 5% below the measured one in MnO, and 7 to 25% below PBEsol+U's in four oxides.", "By symmetry, the optical modes are 48A, seen in both Raman and infrared spectra.", "Only a few kinds of bond are examined in naming a mode's motion, so it may also stretch others.", "The lines are at their harmonic, transverse frequencies. Stability away from Γ wasn't calculated. Intensities are areas, averaged over directions and for a mole of the formula as it's written. A relative one has the largest as 100. Only the main shares of the kinetic energy are given.", "The remaining notes are on the crystal's structure and ground state.", "r²SCAN+U can choose the wrong magnetic order, or give one to a crystal that really has none.", "A U can give moments to a compound with one d electron that really has none, as it does the metal SrVO₃, and VO₂, whose ions really pair."], "caution": "Some of these results are doubtful; see the notes after them.", "structure": {"cell": {"a": 5.077, "b": 5.553, "c": 7.65, "alpha": 84.78, "beta": 89.57, "gamma": 89.77}, "sites": [["Nb", "1a", 0, 0, 0], ["Nb", "1a", 0.0281, 0.0197, 0.4678], ["Nb", "1a", 0.4912, 0.4861, -0.0023], ["Nb", "1a", 0.527, 0.4879, 0.4773], ["V", "1a", 0.5348, 0.8896, 0.6993], ["O", "1a", 0.1333, 0.0171, 0.2374], ["O", "1a", 0.199, 0.332, 0.9365], ["O", "1a", 0.2557, 0.7513, 0.5562], ["O", "1a", 0.3251, 0.8538, 0.9037], ["O", "1a", 0.3516, 0.195, 0.5736], ["O", "1a", 0.4026, 0.5247, 0.2507], ["O", "1a", 0.6138, 0.5598, 0.7466], ["O", "1a", 0.7076, 0.2201, 0.0409], ["O", "1a", 0.7238, 0.8267, 0.4611], ["O", "1a", 0.8135, 0.7272, 0.0452], ["O", "1a", 0.8427, 0.0223, 0.7367], ["O", "1a", 0.8497, 0.338, 0.4424]], "relaxed_in": "r²SCAN+U (U = 1 eV on V)", "starting_structure": "a calculated one from the Materials Project"}, "values": {"infrared_active_lines": 48, "strongest_line_cm-1": 508, "its_intensity_km_per_mol": 2300, "total_intensity_km_per_mol": 33730, "highest_polar_longitudinal_frequency_cm-1": 976, "lines": [{"frequency_cm-1": 70, "symmetry": "A", "relative_intensity": 2, "raman_active": true, "kinetic_energy": "Nb 89%"}, {"frequency_cm-1": 92, "symmetry": "A", "relative_intensity": 2, "raman_active": true, "kinetic_energy": "Nb 76%, O 23%"}, {"frequency_cm-1": 104, "symmetry": "A", "relative_intensity": 8, "raman_active": true, "kinetic_energy": "Nb 91%"}, {"frequency_cm-1": 140, "symmetry": "A", "relative_intensity": 48, "raman_active": true, "kinetic_energy": "O 50%, Nb 38%"}, {"frequency_cm-1": 154, "symmetry": "A", "relative_intensity": 41, "raman_active": true, "kinetic_energy": "Nb 45%, O 45%"}, {"frequency_cm-1": 160, "symmetry": "A", "relative_intensity": 51, "raman_active": true, "kinetic_energy": "O 64%, Nb 33%"}, {"frequency_cm-1": 169, "symmetry": "A", "relative_intensity": 13, "raman_active": true, "kinetic_energy": "O 84%"}, {"frequency_cm-1": 181, "symmetry": "A", "relative_intensity": 18, "raman_active": true, "kinetic_energy": "O 48%, Nb 41%"}, {"frequency_cm-1": 191, "symmetry": "A", "relative_intensity": 21, "raman_active": true, "kinetic_energy": "O 51%, Nb 37%"}, {"frequency_cm-1": 198, "symmetry": "A", "relative_intensity": 42, "raman_active": true, "kinetic_energy": "O 56%, Nb 37%"}, {"frequency_cm-1": 204, "symmetry": "A", "relative_intensity": 16, "raman_active": true, "kinetic_energy": "O 64%, Nb 29%"}, {"frequency_cm-1": 216, "symmetry": "A", "relative_intensity": 35, "raman_active": true, "kinetic_energy": "O 73%, Nb 22%"}, {"frequency_cm-1": 231, "symmetry": "A", "relative_intensity": 22, "raman_active": true, "kinetic_energy": "O 72%, Nb 17%"}, {"frequency_cm-1": 241, "symmetry": "A", "relative_intensity": 43, "raman_active": true, "kinetic_energy": "O 62%, Nb 30%"}, {"frequency_cm-1": 248, "symmetry": "A", "relative_intensity": 21, "raman_active": true, "kinetic_energy": "O 73%, Nb 15%"}, {"frequency_cm-1": 260, "symmetry": "A", "relative_intensity": 29, "raman_active": true, "kinetic_energy": "O 74%, Nb 20%"}, {"frequency_cm-1": 263, "symmetry": "A", "relative_intensity": 3, "raman_active": true, "kinetic_energy": "O 81%"}, {"frequency_cm-1": 273, "symmetry": "A", "relative_intensity": 45, "raman_active": true, "kinetic_energy": "O 62%, Nb 32%"}, {"frequency_cm-1": 283, "symmetry": "A", "relative_intensity": 18, "raman_active": true, "kinetic_energy": "O 73%, Nb 16%"}, {"frequency_cm-1": 300, "symmetry": "A", "relative_intensity": 19, "raman_active": true, "kinetic_energy": "O 80%"}, {"frequency_cm-1": 320, "symmetry": "A", "relative_intensity": 5, "raman_active": true, "kinetic_energy": "O 76%, Nb 21%"}, {"frequency_cm-1": 337, "symmetry": "A", "relative_intensity": 22, "raman_active": true, "kinetic_energy": "O 82%"}, {"frequency_cm-1": 342, "symmetry": "A", "relative_intensity": 6, "raman_active": true, "kinetic_energy": "O 71%, Nb 21%"}, {"frequency_cm-1": 350, "symmetry": "A", "relative_intensity": 29, "raman_active": true, "kinetic_energy": "O 83%"}, {"frequency_cm-1": 367, "symmetry": "A", "relative_intensity": 36, "raman_active": true, "kinetic_energy": "O 63%, Nb 33%"}, {"frequency_cm-1": 375, "symmetry": "A", "relative_intensity": 13, "raman_active": true, "kinetic_energy": "O 79%"}, {"frequency_cm-1": 384, "symmetry": "A", "relative_intensity": 13, "raman_active": true, "kinetic_energy": "O 92%"}, {"frequency_cm-1": 403, "symmetry": "A", "relative_intensity": 21, "raman_active": true, "kinetic_energy": "O 85%"}, {"frequency_cm-1": 408, "symmetry": "A", "relative_intensity": 7, "raman_active": true, "kinetic_energy": "O 81%, Nb 16%"}, {"frequency_cm-1": 417, "symmetry": "A", "relative_intensity": 8, "raman_active": true, "kinetic_energy": "O 81%, Nb 16%"}, {"frequency_cm-1": 427, "symmetry": "A", "relative_intensity": 8, "raman_active": true, "kinetic_energy": "O 94%"}, {"frequency_cm-1": 436, "symmetry": "A", "relative_intensity": 25, "raman_active": true, "kinetic_energy": "O 77%"}, {"frequency_cm-1": 453, "symmetry": "A", "relative_intensity": 11, "raman_active": true, "kinetic_energy": "O 56%, Nb 38%"}, {"frequency_cm-1": 468, "symmetry": "A", "relative_intensity": 17, "raman_active": true, "kinetic_energy": "O 92%"}, {"frequency_cm-1": 483, "symmetry": "A", "relative_intensity": 29, "raman_active": true, "kinetic_energy": "O 76%", "motion": "stretches Nb–O"}, {"frequency_cm-1": 508, "symmetry": "A", "relative_intensity": 100, "raman_active": true, "kinetic_energy": "O 83%"}, {"frequency_cm-1": 535, "symmetry": "A", "relative_intensity": 91, "raman_active": true, "kinetic_energy": "O 83%", "motion": "stretches Nb–O"}, {"frequency_cm-1": 554, "symmetry": "A", "relative_intensity": 66, "raman_active": true, "kinetic_energy": "O 87%", "motion": "stretches Nb–O and V–O"}, {"frequency_cm-1": 567, "symmetry": "A", "relative_intensity": 87, "raman_active": true, "kinetic_energy": "O 94%", "motion": "stretches Nb–O"}, {"frequency_cm-1": 615, "symmetry": "A", "relative_intensity": 44, "raman_active": true, "kinetic_energy": "O 83%", "motion": "stretches Nb–O"}, {"frequency_cm-1": 627, "symmetry": "A", "relative_intensity": 8, "raman_active": true, "kinetic_energy": "O 86%", "motion": "stretches Nb–O"}, {"frequency_cm-1": 641, "symmetry": "A", "relative_intensity": 47, "raman_active": true, "kinetic_energy": "O 89%", "motion": "stretches Nb–O"}, {"frequency_cm-1": 663, "symmetry": "A", "relative_intensity": 89, "raman_active": true, "kinetic_energy": "O 89%", "motion": "stretches Nb–O"}, {"frequency_cm-1": 703, "symmetry": "A", "relative_intensity": 82, "raman_active": true, "kinetic_energy": "O 93%", "motion": "stretches Nb–O and V–O"}, {"frequency_cm-1": 738, "symmetry": "A", "relative_intensity": 38, "raman_active": true, "kinetic_energy": "O 87%", "motion": "stretches Nb–O"}, {"frequency_cm-1": 851, "symmetry": "A", "relative_intensity": 51, "raman_active": true, "kinetic_energy": "O 94%", "motion": "stretches Nb–O"}, {"frequency_cm-1": 884, "symmetry": "A", "relative_intensity": 9, "raman_active": true, "kinetic_energy": "O 98%", "motion": "stretches Nb–O"}, {"frequency_cm-1": 955, "symmetry": "A", "relative_intensity": 7, "raman_active": true, "kinetic_energy": "O 96%", "motion": "stretches Nb–O"}]}, "ground_state": {"method": "r²SCAN+U", "program": "dft", "energy_above_hull_meV_per_atom": 49, "magnetic_order": "ferromagnetic", "kind_of_order_is_decided_in_this_method": false}, "notes_on_the_results": {"notes": ["The second strongest line, at 535 cm⁻¹, is 91% as strong as the strongest, so a small error could make them change places.", "The Born charges, as means over directions and each element's atoms, are 7.20 for Nb, 4.58 for V and −2.78 for O. A line's dipole needn't follow from the mean Born charges, since their principal values run from 5.73 to 8.49 for Nb, from 3.77 to 5.64 for V and from −6.52 to −0.84 for O.", "The remaining notes are on the crystal's structure and ground state.", "The magnetic order is undecided, since the lowest states are too close to rank with confidence.", "The gap depends on the order: in r²SCAN+U and on the same k-points, another state, with opposed spins and no net moment, has a gap that is 0.07 eV wider."]}, "run_times": {"this_property": ["r²SCAN+U finite-difference Γ-point phonons with their ground state (17 atoms, 72 k-points, spin-polarised): 36 s on one H100 GPU.", "r²SCAN+U single point with Berry-phase polarisation, 77 runs (17 atoms, 144 k-points, spin-polarised): 36 s to 6.7 min each on 4 vCPUs, summing to 2.5 h.", "r²SCAN+U single point with Berry-phase polarisation, 23 runs (17 atoms, 144 k-points, spin-polarised): 19 s to 2.1 min each on 16 vCPUs, summing to 13 min.", "r²SCAN+U single point with Berry-phase polarisation, 3 runs (17 atoms, 144 k-points, spin-polarised): 4 s each on one H100 GPU, summing to 13 s.", "HSE06 single point (17 atoms, 24 k-points, spin-polarised): 3.6 min on 16 vCPUs (Intel Xeon Platinum 8488C).", "HSE06 DFPT permittivity and Born charges with their ground state (17 atoms, 24 k-points, further k-points of its own for the field's response, spin-polarised): 4.3 min on 32 vCPUs (AMD EPYC).", "Together these used 17 vCPU-hours and 49 s of an H100."]}}